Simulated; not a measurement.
{"subject": "Diffusion of one Hf adatom on monolayer WSe₂", "series": ["Adatoms on monolayer WSe₂, in which the adatom changes", "Hf adatoms on free-standing monolayers, in which the monolayer changes"], "substrate": "The cell has W₁₆Se₃₂ and one adatom, in 13.20 × 13.20 Å at 60°, and is 18.8 Å high. The sheet is free-standing, with no atom held, and its unstrained r²SCAN+rVV10 lattice constant is 3.299 Å. The clean slab was relaxed in each semilocal method, also from one random shake, which found nothing lower by over 0.02 eV.", "method": {"r²SCAN+rVV10": "Plane-wave PAW in the DFT code, with a cutoff of 450 eV (the middle of a smooth one), 2 × 2 k-points centred on Γ, Gaussian smearing of 0.01 eV extrapolated to zero, and a dipole correction. Spin is collinear, with a free moment. Each site and saddle is converged to 0.03 eV/Å on DFT's own forces, and each saddle's DFT curvature along its path is negative or nearly zero, unless a doubt says otherwise. Forces had an SCF tolerance of 1e-6 eV an atom, which is looser than the default. Each energy had the default, and the program's search for lower electronic states.", "rev-vdW-DF2": "Converged in the same way at its own lattice constant (+0.2%), with a cutoff of 420 eV. Its points began at r²SCAN+rVV10's, and it had no search of its own for other sites or paths.", "PBEsol": "Converged in the same way at its own lattice constant (-0.9%), with a cutoff of 420 eV. Its points began at r²SCAN+rVV10's, and it had no search of its own for other sites or paths.", "HSE06+D3(BJ)": "Single points on r²SCAN+rVV10's structures, at 420 eV, with the search for lower electronic states. D3 has its published weights, under which its coefficients can jump along a path, so the barriers are HSE06's without it. Only each route's highest saddle was repeated.", "search": "The learned potential PET-MAD-S v1.6.0, corrected to this case's 33 r²SCAN+rVV10 points, proposed the structures. From 6 unlike places it found 2 sites and traced 2 paths between sites. Exchange with the surface's atoms isn't covered. Every energy here is DFT's, but which sites a saddle joins, and the stability of each point in other directions, rest on that corrected potential.", "left_out": "The energies have no zero-point or thermal part, and no spin–orbit coupling. The cell is neutral, and the surface has no defects but those named."}, "known_errors": ["Against 87 measured barriers on flat faces, mostly of metals, r²SCAN+rVV10's median error is 26% (0.08 eV), more often too high than too low, which misses our mark of 20%. Between cases that share an adatom or a substrate and differ by over 0.1 eV, it has the right order in 169 of 186 pairs, with a mean error of 47% of the mean difference. The measurements have errors too, and those of different laboratories sometimes differ severalfold. Only 9 of them aren't on metals (Ge(001), Si(001), TiO2(110), graphene), and there the median error is 31% (0.09 eV), or 26% in PBEsol.", "Against 26 measured adsorption energies of metal atoms, nearly all on metals, r²SCAN+rVV10's median error is 26% (0.53 eV; always guessing the measured median gives 15%), and it binds too strongly in 21. That misses our mark of 10%.", "A harder search from other starts, begun on another potential, was made for 10 random cases of this sort. It changed 1 of 8 barriers by over 0.03 eV (+0.03 eV), and 1 more had a value in only one of the searches. Rearranged structures are only met by chance, and it met one over 0.1 eV below the usual search's lowest in none of those cases. In one its lowest site was 0.4 eV (15%) higher.", "In 5 random cases on sheets, a wider cell changed barriers by a mean of 0.01 eV (2% of their mean size) and at most 0.02 eV, and adsorption energies by a mean of 0.03 eV (1% of their mean size) and at most 0.08 eV. In 1 case the larger cell gave no barrier."], "meanings": "An adsorption energy is from the clean slab and the free atom, and is negative where the atom binds. A barrier for hopping is the highest saddle on the lowest route that was found from the adatom's lowest site to a copy of it, less that site's energy. A structure counts as rearranged, and not as a site, if an atom of the slab has left its place, or if the adatom lies over 2 Å below where it would touch the slab from above (by covalent radii).", "doubts": ["Some of these results are doubtful; see the notes after them."], "energies_eV": {"barrier for hopping, in the easiest direction": {"r²SCAN+rVV10": 0.609, "rev-vdW-DF2": 0.66, "PBEsol": 0.774, "HSE06": 0.577}, "adsorption energy": {"r²SCAN+rVV10": -1.757, "rev-vdW-DF2": -1.768, "PBEsol": -2.145, "HSE06+D3(BJ)": -1.778}, "adsorption energy in the rearranged structure": {"r²SCAN+rVV10": -4.189}}, "agreement_between_methods": ["The barrier for hopping spans 0.197 eV among these 4 methods, or 30% of their mean size.", "The adsorption energy spans 0.388 eV among these 4 methods, or 21% of their mean size.", "They agree on the sign of each energy that more than one of them gives."], "rates_per_second": {"about": "At 25, 100, 250 and 400 °C, for crossing one copy of that saddle from the site that its barrier counts from, by transition-state theory with no tunnelling or recrossing. Every method takes r²SCAN+rVV10's prefactors, which treat the adatom alone, on a held slab, as a quantum harmonic oscillator. The prefactors haven't been checked against measurements, and an error of 0.1 eV in a barrier changes a rate 49-fold at 25 °C and 5.6-fold at 400 °C.", "hopping, in the easiest direction": {"prefactor": "6.0e12, 5.9e12, 5.9e12, 5.9e12 (from vibrations of 2.2, 2.2 and 2.8 THz at the site, and 1.0 and 2.2 THz across the saddle)", "r²SCAN+rVV10": "3.0e2, 3.5e4, 8.0e6, 1.6e8", "rev-vdW-DF2": "4.2e1, 7.2e3, 2.6e6, 6.8e7", "PBEsol": "4.9e-1, 2.1e2, 2.1e5, 9.5e6", "HSE06": "1.1e3, 9.6e4, 1.6e7, 2.8e8", "fastest_over_slowest": "2.1e3, 4.6e2, 79, 30"}}, "routes_in_r²SCAN+rVV10": {"barrier for hopping, in the easiest direction": "Routes of this height span the whole plane. On the corrected potential one of them has 2 moves, of 1.9 and 1.9 Å, and advances by (1.6, -2.9) Å."}, "sites_and_saddles_in_r²SCAN+rVV10": {"lowest site": {"place": "the site above W", "nearest_neighbours_A": "3 Se at 2.67, 1 W at 3.48", "height_over_the_clean_slab's_outermost_atom_A": 1.87, "most_displaced_atom_of_the_slab": "Se, by 0.07 Å", "adatom's_Bader_charge_e": 0.78, "adatom's_Hirshfeld_moment_muB": 1.03, "cell's_moment_muB": 2.0, "highest_filled_and_lowest_empty_level_at_the_sampled_k_points_from_the_vacuum_eV": {"r²SCAN+rVV10": [-4.14, -3.52], "HSE06+D3(BJ)": [-4.15, -3.27]}, "atoms_around_the_adatom_A": "Hf 0.00 0.00 0.00; Se 0.00 -1.95 -1.82; Se -1.69 0.98 -1.82; Se 1.69 0.98 -1.82; W 0.00 0.00 -3.48; Se 3.31 -1.91 -1.86; Se -3.31 -1.91 -1.86; Se 0.00 3.83 -1.86"}, "saddle of the hop": {"energy_over_the_lowest_site_eV": 0.609, "place": "0.2 Å from a hexagon's centre", "nearest_neighbours_A": "2 Se at 2.81, 1 Se at 3.00", "height_over_the_clean_slab's_outermost_atom_A": 2.17, "most_displaced_atom_of_the_slab": "Se, by 0.03 Å", "adatom's_Bader_charge_e": 0.6, "adatom's_Hirshfeld_moment_muB": 1.49, "cell's_moment_muB": 2.0, "highest_filled_and_lowest_empty_level_at_the_sampled_k_points_from_the_vacuum_eV": {"r²SCAN+rVV10": [-4.05, -3.44], "HSE06+D3(BJ)": [-4.1, -3.24]}, "adatom's_rough_share_of_the_motion_along_the_path": 0.97, "atoms_around_the_adatom_A": "Hf 0.00 0.00 0.00; Se -1.44 -1.05 -2.16; Se 0.19 1.78 -2.17; Se 1.81 -1.05 -2.14; W -1.47 0.85 -3.84; Se -3.12 1.80 -2.15"}, "other site 1": {"energy_over_the_lowest_site_eV": 0.59, "place": "a hexagon's centre", "nearest_neighbours_A": "1 Se at 2.82, 2 Se at 2.83", "height_over_the_clean_slab's_outermost_atom_A": 2.12, "most_displaced_atom_of_the_slab": "Se, by 0.02 Å", "adatom's_Bader_charge_e": 0.65, "adatom's_Hirshfeld_moment_muB": 1.59, "cell's_moment_muB": 2.0, "highest_filled_and_lowest_empty_level_at_the_sampled_k_points_from_the_vacuum_eV": {"r²SCAN+rVV10": [-4.08, -3.44]}, "atoms_around_the_adatom_A": "Hf 0.00 0.00 0.00; Se 1.63 -0.94 -2.10; Se -1.65 -0.94 -2.10; Se -0.01 1.90 -2.10; W -0.01 -1.91 -3.79; W 1.65 0.97 -3.79; W -1.67 0.97 -3.78"}, "rearranged structure": {"energy_over_the_lowest_site_eV": -2.432, "nearest_neighbours_A": "1 Se at 2.38, 2 Se at 2.82, 2 W at 2.83, 1 W at 3.18", "height_over_the_clean_slab's_outermost_atom_A": 0.43, "most_displaced_atom_of_the_slab": "Se, by 2.64 Å, with its neighbours 1 Hf at 2.38 Å", "adatom's_Bader_charge_e": 1.66, "adatom's_Hirshfeld_moment_muB": 0.33, "cell's_moment_muB": 2.0, "highest_filled_and_lowest_empty_level_at_the_sampled_k_points_from_the_vacuum_eV": {"r²SCAN+rVV10": [-5.47, -5.12]}, "atoms_around_the_adatom_A": "Hf 0.00 0.00 0.00; Se -0.83 -0.48 2.18; Se 2.77 -0.26 -0.46; Se 1.16 2.53 -0.46; W 1.17 -1.22 -2.27; W -0.47 1.62 -2.27; W -2.01 -1.16 -2.17; Se -2.08 2.51 -0.50; Se 1.14 -3.05 -0.50; Se -2.06 -3.04 -0.48; Se -3.67 -0.27 -0.48; W 2.82 1.63 -2.16; Se -0.45 -0.26 -3.94"}}, "clean_surface": {"band_edges_on_a_Γ_centred_3x3_mesh_from_the_vacuum_eV": {"r²SCAN+rVV10": [-5.35, -3.64], "HSE06+D3(BJ)": [-5.48, -3.44]}, "the_same_at_the_k_points_of_the_adatom's_runs,_which_can_miss_the_edges": {"r²SCAN+rVV10": [-5.51, -3.41], "HSE06+D3(BJ)": [-5.66, -3.18]}}, "free_atom": {"moment_muB": {"r²SCAN+rVV10": 2.0, "rev-vdW-DF2": 2.0, "PBEsol": 2.0, "HSE06+D3(BJ)": 2.0}}, "notes_on_the_results": {"doubts": ["The search met a structure in which the atom has gone beneath the surface, or displaced or reacted with its atoms, and which is 2.43 eV lower in r²SCAN+rVV10. So any barriers are those of a metastable adatom, and the barrier to that structure, which wasn't calculated, may be lower.", "For the saddle of the hop, the program warned in HSE06+D3(BJ) that D3's coefficients switch near this geometry, which affects the adsorption energy."]}, "run_times": ["r²SCAN+rVV10 scan of a sheet's lattice constant in the DFT code (3 atoms): 15 s on 8 vCPUs (AMD EPYC).", "r²SCAN+rVV10 relaxation of a clean slab (48 atoms): 190 s on 16 vCPUs (AMD EPYC).", "search for sites and paths on the learned potential PET-MAD-S v1.6.0 (49 atoms): 73 s on 8 vCPUs (AMD EPYC).", "r²SCAN+rVV10 single points that steer the search in the DFT code, 4 runs (49 atoms): 324 to 775 s each on 16 vCPUs (AMD EPYC 9755, Intel Xeon, Intel Xeon 6975P-C).", "search for sites and paths on the learned potential PET-MAD-S v1.6.0, corrected to the DFT points so far, 4 runs (49 atoms): 105 to 171 s each on 8 vCPUs (AMD EPYC, Intel Xeon).", "r²SCAN+rVV10 points that settle a minimum, and its search for lower states, in the DFT code, 3 runs (49 atoms): 1,028 to 1,301 s each on 16 vCPUs (AMD EPYC, Intel Xeon).", "r²SCAN+rVV10 points that settle a saddle, and its search for lower states, in the DFT code (49 atoms): 3,083 s on 16 vCPUs (Intel Xeon).", "r²SCAN+rVV10 single point of a clean slab, with the search for lower states, in the DFT code (48 atoms): 168 s on 16 vCPUs (AMD EPYC).", "r²SCAN+rVV10 states of a free atom in the DFT code (1 atoms): 61 s on 8 vCPUs (AMD EPYC).", "r²SCAN+rVV10 single point of a clean slab, for its band edges, in the DFT code (48 atoms): 8 s on one H200.", "r²SCAN+rVV10 single points for the adatom's vibrations in the DFT code, 2 runs (49 atoms): 410 to 845 s each on 16 vCPUs (AMD EPYC 9755).", "rev-vdW-DF2 scan of a sheet's lattice constant in the DFT code (3 atoms): 22 s on 8 vCPUs (AMD EPYC).", "rev-vdW-DF2 relaxation of a clean slab, 2 runs (48 atoms): 28 to 226 s each on 16 vCPUs (Intel Xeon).", "rev-vdW-DF2 single point of a clean slab, with the search for lower states, in the DFT code (48 atoms): 161 s on 16 vCPUs (Intel Xeon).", "rev-vdW-DF2 states of a free atom in the DFT code (1 atoms): 70 s on 8 vCPUs (Intel Xeon).", "rev-vdW-DF2 points that settle a saddle, and its search for lower states, in the DFT code (49 atoms): 1,934 s on 16 vCPUs (Intel Xeon).", "rev-vdW-DF2 points that settle a minimum, and its search for lower states, in the DFT code (49 atoms): 200 s on 16 vCPUs (Intel Xeon).", "PBEsol scan of a sheet's lattice constant in the DFT code (3 atoms): 18 s on 8 vCPUs (AMD EPYC).", "PBEsol relaxation of a clean slab, 2 runs (48 atoms): 20 to 72 s each on 16 vCPUs (AMD EPYC, Intel Xeon).", "PBEsol single point of a clean slab, with the search for lower states, in the DFT code (48 atoms): 121 s on 16 vCPUs (Intel Xeon).", "PBEsol states of a free atom in the DFT code (1 atoms): 22 s on 8 vCPUs (AMD EPYC).", "PBEsol points that settle a saddle, and its search for lower states, in the DFT code (49 atoms): 1,045 s on 16 vCPUs (Intel Xeon).", "PBEsol points that settle a minimum, and its search for lower states, in the DFT code (49 atoms): 182 s on 16 vCPUs (Intel Xeon).", "HSE06+D3(BJ) single point of a clean slab, with the search for lower states, in the DFT code (48 atoms): 1,375 s on 32 vCPUs (AMD EPYC 9755).", "HSE06+D3(BJ) states of a free atom in the DFT code (1 atoms): 47 s on 8 vCPUs (AMD EPYC 9755).", "HSE06+D3(BJ) single point of a clean slab, for its band edges, in the DFT code (48 atoms): 103 s on 32 vCPUs (AMD EPYC 9755).", "HSE06+D3(BJ) single points, with the search for lower states, in the DFT code (49 atoms): 2,858 s on 32 vCPUs (AMD EPYC)."]}